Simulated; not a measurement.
{"formula": "ZnNiFe4O8", "space_group": "R3m", "property": "relaxed structure and formation energy", "method": {"name": "r²SCAN+U (U = 2.4 eV on Ni and 2.5 eV on Fe)", "program": "dft", "known_error": "On oxides and halides with a U in our tests, it missed measured formation enthalpies by 0.03 eV per atom and volumes by 1% on average. Its competing phases and elements may have used any of our builds. Put on one zero, their energies agreed within 0.13 meV per atom in nine of ten, but about one magnetic run in fifty ended in another state."}, "notes": ["A learned potential took the relaxation's first steps, and DFT finished it. No distortion of lower symmetry was looked for, except any that an order of spins or orbitals brings, so the crystal may be unstable against one.", "The hull is built from a list of measured and predicted phases of these elements, in the same method. Most of those were relaxed by a learned potential and then loosely by DFT, which in a few left the potential's cell as it was.", "The energies of the metals with a U, and of O₂, F₂ and Cl₂, each have a shift that is fitted to measured formation enthalpies.", "A label such as Fe1 counts that element's sites, in the structure's order.", "The formation energy is relative to hcp Zn, Ni's fitted energy, Fe's fitted energy and O₂'s fitted energy.", "In our tests on oxides, the gap in r²SCAN with a U missed measured ones by 0.5 eV on average, and was about as often too wide as too narrow.", "r²SCAN+U can choose the wrong magnetic order, or give one to a crystal that really has none.", "With a U, an order of the d orbitals can distort a crystal far more than it really does."], "caution": "Some of these results are doubtful; see the notes after them.", "values": {"formation_energy_eV_per_atom": -1.59, "energy_above_hull_meV_per_atom": 61, "band_gap_eV": 1.39, "gap_is_direct": false, "least_direct_gap_eV": 1.89, "density_g_per_cm3": 5.23, "volume_Å3_per_atom": 10.78, "magnetic_order": "ferrimagnetic", "kind_of_order_is_decided_in_this_method": true, "net_moment_μB_per_formula_unit": 18.0, "dimensions_of_bonding": 3, "is_polar": false, "nearest_neighbours_Å": {"Ni–O": 1.97, "Zn–O": 1.97, "Fe–O": 2.02}, "neighbours": {"Zn": "4 O (3 at 1.97 and 1 at 1.98 Å) [ZnO₄ tetrahedron]", "Ni": "4 O (3 at 1.97 and 1 at 1.98 Å) [NiO₄ tetrahedron]", "Fe1 and Fe2": "6 O at 2.02 to 2.05 Å [FeO₆ octahedron, angles 84 to 95°]", "O1 and O4": "1 Ni at 1.97 to 1.98 Å and 3 Fe at 2.02 to 2.05 Å", "O2 and O3": "1 Zn at 1.97 to 1.98 Å and 3 Fe at 2.03 to 2.04 Å"}, "shortest_distances_of_other_pairs_Å": {"Fe–Fe": 2.97, "Ni–Fe": 3.48, "Zn–Fe": 3.49, "Zn–Ni": 3.64}, "lowest_mixture_of_other_formulas": [{"formula": "NiFe2O4", "space_group": "Imma", "share_of_atoms": 0.5, "formation_energy_eV_per_atom": -1.598, "structure_is_from": "the Materials Project"}, {"formula": "ZnFe2O4", "space_group": "Fd-3m", "share_of_atoms": 0.5, "formation_energy_eV_per_atom": -1.705, "structure_is_from": "the Materials Project"}], "energy_above_that_mixture_meV_per_atom": 61}, "measured": ["Measured on Zn0.5Ni0.5Fe2O4 (alloy, spinel, Fd-3m): density 5.35 g/cm³ (ceramic, 298 K, X-ray density, X-ray diffraction).", "Measured on Ni0.5Zn0.5Fe2O4 (alloy, Fd-3m): optical gap 2.02 eV (ceramic, direct, sintered at 700 C).", "Measured on Ni0.5Zn0.5Fe2O4 (alloy, Fd-3m): optical gap 1.97 eV (ceramic, direct, sintered at 1000 C).", "Measured on Ni0.5Zn0.5Fe2O4 (alloy, Fd-3m): optical gap 1.98 eV (ceramic, direct, sintered at 900 C).", "Measured on Zn0.5Ni0.5Fe2O4 (alloy, spinel, Fd-3m): saturation moment per atom 0.714 μB (low temperature)."], "structure": {"cell": {"a": 5.955, "c": 14.742}, "sites": [["Zn", "3a", 0, 0, 0], ["Ni", "3a", 0, 0, 0.2526], ["Fe", "3a", 0, 0, 0.6242], ["Fe", "9b", 0.167, 0.833, 0.4586], ["O", "3a", 0, 0, 0.3871], ["O", "3a", 0, 0, 0.8654], ["O", "9b", 0.1532, 0.8468, 0.7109], ["O", "9b", 0.1782, 0.8218, 0.2043]], "relaxed_in": "r²SCAN+U (U = 2.4 eV on Ni and 2.5 eV on Fe)", "before_relaxation": {"source": "a calculated one from the Materials Project", "space_group": "F-43m", "cell": {"a": 8.535}, "sites": [["Zn", "4a", 0, 0, 0], ["Ni", "4c", 0.25, 0.25, 0.25], ["Fe", "16e", 0.6251, 0.6251, 0.6251], ["O", "16e", 0.3845, 0.3845, 0.3845], ["O", "16e", 0.8645, 0.8645, 0.8645]]}}, "notes_on_the_results": {"notes": ["The crystal's structure is within 0.1 Å of space group F-43m.", "The crystal's relaxation began in space group F-43m with 14 atoms in the primitive cell, and didn't keep that symmetry.", "Through its 4 O, Zn shares corners with 12 Fe. Through its 4 O, Ni shares corners with 12 Fe. Through its 6 O, each Fe shares edges with 6 Fe, and corners with 3 Zn and 3 Ni.", "Another structure of this formula, one from the Materials Project in space group R3m, lies 54 meV per atom below the crystal. That structure has a formation energy of −1.644 eV per atom and 10.6 Å³ per atom, and is listed with 14 atoms in its primitive cell. On its own mesh of k-points, that structure's gap is 1.8 eV in r²SCAN+U (a full calculation may find another magnetic order, and a gap that differs by about 1 eV).", "In rougher runs, whose k-points may differ, another magnetic order lies only 1.6 meV per Ni or Fe atom above the one that is given, and has a gap in r²SCAN+U that is about 0.4 eV wider.", "Occupations of the d shells' natural orbitals, out of 1 for each spin, with U = 2.5 eV on Fe and 2.4 eV on Ni: Ni, majority 1.00 × 2, 0.99 × 3 and minority 1.00 × 2, 0.99, 0.12 × 2; Fe2, majority 1.00 × 3, 0.99 × 2 and minority 0.27 × 2, 0.08 × 3; Fe1, majority 1.00 × 3, 0.99 × 2 and minority 0.28 × 2, 0.08 × 3.", "The electrons with a U may settle in several states, and this is the lowest that a search found in this cell. The orbitals with a U have less symmetry than the starting structure, and the atoms were free to follow.", "The band gap runs from the top of the valence bands at the zone-boundary point k = (0.5, 0, 0.5) in the majority spin to the bottom of the conduction bands at Γ in the other. The least direct gap within one spin lies at Γ. Here k is in the reciprocal axes of the conventional cell."]}, "run_times": {"relaxation_and_ground_state": ["r²SCAN+U single point, 5 runs (14 atoms, 4×4×4 k-mesh, spin-polarised): 21 s to 8.2 min each on 4 vCPUs (AMD EPYC), summing to 18 min.", "r²SCAN+U search for the lowest filling of the orbitals, 5 runs (14 atoms, spin-polarised, light settings): from 8 s (16 k-points) to 8.8 min (3×3×3 k-mesh) on 4 vCPUs (AMD EPYC), summing to 17 min.", "r²SCAN+U single point, 25 runs: from 11 s (14 atoms, 4×4×4 k-mesh, light settings) to 71 s (14 atoms, 4×4×4 k-mesh, spin-polarised) on 4 vCPUs (AMD EPYC), summing to 11 min.", "r²SCAN+U single point, 3 runs (28 atoms, spin-polarised): from 18 s (32 k-points, light settings) to 24 s (200 k-points) on 16 vCPUs (AMD EPYC), summing to 60 s.", "r²SCAN+U relaxation, 5 runs (14 atoms, 4×4×4 k-mesh, spin-polarised): from 23 s (6 steps) to 6.3 min (17 steps) on 4 vCPUs (AMD EPYC), summing to 9.0 min.", "r²SCAN+U relaxation, 4 runs (spin-polarised): from 16 s (28 atoms, 32 k-points, 5 steps) to 49 s (14 atoms, 4×4×4 k-mesh, 9 steps) on 16 vCPUs (AMD EPYC), summing to 1.7 min.", "r²SCAN+U single point with band energies, 2 runs (14 atoms, 400 k-points, spin-polarised): 16 s (bands at 60 k-points) and 18 s (bands at 20 k-points) on 16 vCPUs (AMD EPYC).", "Together these used 4.5 vCPU-hours."]}}